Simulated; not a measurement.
{"formula": "RaPb2Se3", "space_group": "Immm", "property": "spin–orbit splittings at the band edges", "method": {"name": "r²SCAN with spin–orbit coupling", "program": "dft", "known_error": "In our tests on 11 semiconductors with no atom heavier than tellurium, r²SCAN's split-off energies were typically 5% under the measured ones (in Carrier and Wei, arXiv:cond-mat/0403409), while its gaps are usually too narrow, and its spin splittings have had only one test against measurement (Sakano et al., arXiv:1205.3005)."}, "notes": ["The bands, and so the gap, were made self-consistent with spin–orbit coupling, with no atom moved.", "The crystal has an inversion, which with time reversal keeps every level twofold, so no band's spins are split.", "Coordinates of k are in the reciprocal axes of the conventional cell.", "The remaining notes are on the crystal's structure and ground state.", "Nearly all the compounds of Ra from which the hull is built are copies of like elements' compounds, so a missing competing phase is likelier than usual.", "Without spin–orbit coupling, the gap in r²SCAN+rVV10 of a compound of Pb, Bi or Po can be far wider than the real one, as it is in PbTe and Bi₂Te₃.", "With spin–orbit coupling a gap in r²SCAN+rVV10 is usually too narrow, so it needn't be nearer the real one than the gap without."], "values": {"r²SCAN_gap_without_the_coupling_eV": 1.71, "r²SCAN_gap_with_the_coupling_eV": 1.03, "valence_top_at": "zone-boundary point k = (0.5, 0.5, 0.5)", "conduction_bottom_at": "near k = (0, 0.6, 0)", "valence_spin_splitting_meV": 0, "valence_spin_splitting_coefficient_α_eV_Å": 0, "conduction_spin_splitting_meV": 0, "conduction_spin_splitting_coefficient_α_eV_Å": 0}, "structure": {"cell": {"a": 4.473, "b": 6.403, "c": 13.559}, "sites": [["Ra", "2a", 0, 0, 0], ["Pb", "4i", 0, 0, 0.3337], ["Se", "2d", 0.5, 0, 0.5], ["Se", "4j", 0.5, 0, 0.1811]], "relaxed_in": "r²SCAN+rVV10", "starting_structure": "a guess, made by putting other elements into another crystal's structure, with its cell estimated from like compounds, by learned potentials and a fit to DFT's volumes"}, "ground_state": {"method": "r²SCAN+rVV10", "program": "dft", "energy_above_hull_meV_per_atom": 33, "magnetic_order": "none"}, "notes_on_the_results": {"notes": ["Without the coupling, neither edge is a threefold level that lies clear of the other bands, so no split-off energy is given."]}, "run_times": {"this_property": ["r²SCAN single point, 2 runs (6 atoms): 14 s (48 k-points) and 23 s (192 k-points) on 4 vCPUs (Intel Xeon).", "r²SCAN single point with band energies, 4 runs (6 atoms, 48 k-points): from 10 s (bands at 19 k-points) to 23 s (bands at 78 k-points) on 4 vCPUs (Intel Xeon), summing to 63 s.", "r²SCAN+SOC single point with band energies (6 atoms, 48 k-points, with a search for the band edges over many further k-points): 3.7 min on 16 vCPUs (Intel Xeon).", "Together these used 66 vCPU-minutes."]}}